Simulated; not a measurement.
{"formula": "YRh", "space_group": "Pm-3m", "property": "orbital make-up of the electronic states", "method": {"name": "r²SCAN, with Löwdin's projections of the states", "program": "our DFT code", "known_error": "In our tests on 61 crystals, our DFT code and VASP agreed within 0.05 eV on a centre and 1 point on a share nine times in ten, but another choice of orbitals often changes a share by 10 to 60% of itself, and typically moves a centre by 0.1 eV, or by 0.3 for an early metal's d and 0.7 for a metal's p."}, "notes": ["Our DFT code projects the states on free atoms' orbitals, made orthogonal by Löwdin's method, and our own script averages over energy, so counts and shares are approximate.", "A shell's centre is the mean energy of the middle 80% of its filled states, over all its element's atoms, and its marks are the means around their 10% and 90% points. Its count includes its share of the bonds, so a formally empty shell has one too.", "Energies are from the Fermi level, and states are counted down to −12 eV, or −17 for Y 4d. A shell may have gaps between its marks, so its centre is a mean and needn't be a level. Weight in a distant band can pull a mark far out, and the centre too.", "Densities of states are of both spins, and are converged to about 5%, except beside narrow peaks and in dips. Those at the Fermi level are averaged over about 0.1 eV, so beside a steep edge they take in its tail.", "The rest of the states lies in shells that aren't named, such as most elements' outer s, or in no orbital, as between the atoms. Most metals' empty p shells aren't projected on, so their neighbours' counts and shares take in part of that weight.", "The d shell of Y is wide enough to take in part of the neighbours' states, so its weight in the filled states and at the Fermi level can be too high."], "structure": {"cell": {"a": 3.416}, "sites": [["Y", "1a", 0, 0, 0], ["Rh", "1b", 0.5, 0.5, 0.5]], "relaxed_in": "r²SCAN", "starting_structure": "a measured one from the Crystallography Open Database"}, "values": {"filled_shells": {"Y 4d": {"electrons_per_atom": 2.0, "centre_eV": -2.55, "lower_mark_eV": -3.8, "upper_mark_eV": -0.7}, "Rh 4d": {"electrons_per_atom": 8.4, "centre_eV": -2.47, "lower_mark_eV": -3.5, "upper_mark_eV": -1.5}}, "states_at_the_fermi_level_per_eV_per_atom": 0.44, "mean_states_per_eV_per_atom_in_ranges_from_the_fermi_level": {"−1.5 to 0 eV": 0.48, "−0.3 to 0 eV": 0.34, "0 to 0.3 eV": 0.45, "0 to 1.5 eV": 0.63}, "shares_at_the_fermi_level_percent": {"Rh 4d": 48, "Y 4d": 36, "the rest": 16}, "states_at_the_fermi_level_per_eV_per_atom_of_its_element": {"Y 4d": 0.31, "Rh 4d": 0.42}}, "ground_state": {"method": "r²SCAN", "program": "our DFT code", "energy_above_hull_meV_per_atom": 0, "magnetic_order": "none"}, "notes_on_the_results": {"notes": ["Within 1.5 eV of the Fermi level the density of states, per eV and atom and averaged over about 0.1 eV, is highest (0.88) at +1.40 eV. Within 1.5 eV of the Fermi level it is lowest (0.32) at +0.05 eV."]}, "run_times": {"this_property": ["Our DFT code, r²SCAN single point with density of states (2 atoms, 10×10×10 k-mesh, 19×19×19 k-mesh for the density of states): 3 s on 4 vCPUs (AMD EPYC)."]}}